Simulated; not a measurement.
{"formula": "CsCoMnCl6", "space_group": "C2", "property": "band gap", "method": {"name": "HSE06, without phonons or spin–orbit coupling", "program": "dft", "known_error": "In our tests on 44 magnetic insulators of 3d metals, HSE06 missed the measured gap, mostly an edge of absorption, by 0.7 eV on average, and was usually too wide."}, "notes": ["Whether the gap is direct is judged in the zone of the magnetic cell, which is twice as large as the crystal's primitive cell and folds its bands.", "The remaining notes are on the crystal's structure and ground state.", "r²SCAN+U+rVV10 can choose the wrong magnetic order, or give one to a crystal that really has none."], "caution": "The crystal's structure or ground state is in some doubt; see the notes after the results.", "values": {"band_gap_eV": 1.66, "gap_type": "direct", "least_direct_gap_eV": 1.66, "sizes_of_the_largest_moments_within_atomic_spheres_μB": {"Mn": 3.75, "Co": 2.67}}, "structure": {"cell": {"a": 6.145, "b": 11.09, "c": 7.783, "beta": 92.09}, "sites": [["Cs", "2a", 0, 0, 0], ["Co", "2b", 0, 0.3426, 0.5], ["Mn", "2b", 0, 0.6662, 0.5], ["Cl", "4c", 0.1354, 0.4976, 0.3214], ["Cl", "4c", 0.308, 0.6807, 0.672], ["Cl", "4c", 0.1843, 0.808, 0.3142]], "relaxed_in": "r²SCAN+U+rVV10 (U = 2.3 eV on Co and 1.7 eV on Mn)", "starting_structure": "a calculated one from the Alexandria database"}, "ground_state": {"method": "r²SCAN+U+rVV10", "program": "dft", "energy_above_hull_meV_per_atom": 63, "band_gap_eV": 0.66, "magnetic_order": "antiferromagnetic", "kind_of_order_is_decided_in_this_method": false}, "notes_on_the_results": {"notes": ["The remaining notes are on the crystal's structure and ground state.", "The crystal's relaxation moved far from the starting structure.", "The magnetic order is undecided, since the lowest states are too close to rank with confidence.", "The gap depends on the order: in r²SCAN+U+rVV10 and on the same k-points, another state, with a net moment of 1.0 μB per formula unit, has a gap that is 0.05 eV narrower."]}, "run_times": {"this_property": ["HSE06 single point with band energies (18 atoms, 18 k-points, bands at 4 k-points, spin-polarised): 93 s on 16 vCPUs (Intel Xeon)."]}}